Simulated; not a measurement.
{"film": "amorphous SiO₂ with one OH group to six Si", "guest": "Cd", "method": "Plane-wave PAW DFT in our DFT code, at Γ, in fixed periodic cells with one added atom of the guest. Many starts were proposed by a learned potential, and r²SCAN found every structure here, with a cutoff of 330 eV, coarse grids and a held total spin. Energies are single points at those structures, with a free spin and the program's search for lower electronic states, in r²SCAN, r²SCAN+rVV10 and PBEsol at 570 eV, and in HSE06 and DD-PBE0 at 510 eV. (The cutoffs are smooth, and the program's warnings quote their upper ends, 10% higher.) Another method may prefer another site, spin or path than r²SCAN's. DD-PBE0 is PBE0 with 1/ε∞ of exact exchange, here 0.47. A full shell with a wide gap was tested for a magnetic state only in r²SCAN. There is no spin–orbit coupling, and no thermal or zero-point term. A cell's highest filled and lowest empty Kohn–Sham levels are given where they lie at the guest, shifted for its images, which can put them outside the gap.", "cells": "The film is modelled by 5 periodic cells, with no surface, which were chosen from 12 for a low energy and a wide gap. Each was built from chosen groups, with no dangling bond, by Wooten, Winer and Weaire's bond switching on our own rough springs, at a chosen 2.15 g/cm³, so its chemistry is assumed, and a deposited film has more defects. The learned potential PET-MAD-S 1.6 then relaxed each, with or without a brief anneal, and kept whichever of 60 or more local disturbances lowered it, and r²SCAN+rVV10 relaxed it to zero stress. This record uses 3 of them.", "check_against_measurements": "We found no measured energy of solution or charge level to check these against. Ten ions' bonds in silica, two silicate glasses and As₂Se₃ were a mean of 3.7% from those in X-ray absorption, and mostly too long, which missed our mark of 3%. The measured ions have compensating charges nearby, which these lack, and six are in a glass of another composition.", "known_errors": "Cells scatter by a median 0.14 eV, and in 10 trials another seed's first search moved the stablest energy by a mean of 0.15 eV (each about 6% of a typical one), and at worst by 0.65 eV. In cells four times as large, 9 energies at charge +1 moved by a mean of 0.02 eV (about 1%), 16 at +2 by 0.10 eV (2%), and 10 at higher charges by 0.25 eV (5%), and at worst by 0.53 eV. About a tenth of charged sites have a potential that is centred away from the guest, and can be further off. VASP's r²SCAN, at the same structures, differed from 21 energies of solution by a mean of 0.04 eV (1.5%). A search twice as hard found a site over 0.1 eV lower for 16 of 81 charges, and ended that much higher for 3. Real films have rarer and deeper sites, and other defects, than a few small cells do, and their density may differ.", "film_alone": {"atoms_in_a_cell": {"Si": 36, "O": 75, "H": 6}, "density_g_per_cm3": 2.2, "r²SCAN_permittivity_at_Γ_as_a_median_of_three_cells": {"static": 3.94, "optical": 2.13}, "gap_at_Γ_eV": {"r²SCAN": 6.36, "r²SCAN+rVV10": 6.23, "PBEsol": 5.64, "HSE06": 7.5, "DD-PBE0": 10.59}}, "definitions": "An energy of solution is that of moving one atom from its own crystal (hcp Cd, relaxed in each semilocal method on a dense mesh), or from the vacuum, to the lowest site found in a cell. Any electrons go to or from the middle of that method's gap. A real contact sets another Fermi level, and each eV higher adds the charge × 1 eV, so a negative energy needn't mean that the metal dissolves. A charge is the whole cell's, and needn't be the guest's oxidation state. Its images are corrected by Kumagai and Oba's scheme. Charges from 0 to +2 were tried. A learned potential relaxed over 100 starts in a cell, in its voids and its bonds, and at each charge r²SCAN relaxed the lowest few and some others. The guest replaces no atom, so a slow reaction with the film could end lower. A charge has values only if r²SCAN leaves no loose electron, hole or spin in the film in at least half of the cells, though the film's own bonds may take up or give a pair of electrons. A level under 0 or over the gap lies in a band. Two of the film's atoms count as bonded up to 0.33 Å over their covalent radii's sum, unless both are Si, Ge, B or P and they share two or more N, O or C neighbours. A bond is listed as broken or made only if their distance also changes by over 0.5 Å, and a metal's contacts with metals, Si or Ge aren't listed.", "stablest_charge_at_mid-gap": {"r²SCAN": "0", "r²SCAN+rVV10": "0", "PBEsol": "0", "HSE06": "0", "DD-PBE0": "+2"}, "its_mean_energy_of_solution_eV": {"from_its_crystal": {"r²SCAN": 0.82, "r²SCAN+rVV10": 0.76, "PBEsol": 1.17}, "from_the_free_atom": {"r²SCAN": -0.25, "r²SCAN+rVV10": -0.57, "PBEsol": -0.02, "HSE06": 0.24, "DD-PBE0": -0.31}}, "mean_charge_levels_over_the_valence_edge_eV": {"r²SCAN": {"+2/+1": 2.43, "+1/0": 2.73}, "r²SCAN+rVV10": {"+2/+1": 2.45, "+1/0": 2.72}, "PBEsol": {"+2/+1": 2.11, "+1/0": 2.42}, "HSE06": {"+2/+1": 3.25, "+1/0": 3.74}, "DD-PBE0": {"+2/+1": 5.3, "+1/0": 5.69}}, "methods_agree_on": {"the_stablest_charge": false, "the_sign_from_its_crystal": true, "the_sign_from_the_free_atom": false}, "by_charge": {"0": {"mean_from_its_crystal_eV": {"r²SCAN": 0.82, "r²SCAN+rVV10": 0.76, "PBEsol": 1.17}, "mean_from_the_free_atom_eV": {"r²SCAN": -0.25, "r²SCAN+rVV10": -0.57, "PBEsol": -0.02, "HSE06": 0.24, "DD-PBE0": 0.09}, "r²SCAN_lowest_sites": {"cell 1": {"from_its_crystal_eV": 0.92, "film's_bonds_changed": {"broken": {"O–H": 1}}, "neighbours_Å": "H 1.64, O 2.04", "guest's_Bader_charge_e": 0.96, "cell's_moment_μB": 0, "highest_filled_level": {"over_the_film's_valence_edge_eV": 0.78, "share_on_the_guest": 0.21}, "atoms_within_3.6_Å_of_the_guest_xyz": "H 0.79 0.93 1.09; O -0.88 -1.35 -1.24; O 0.49 1.70 -2.18; O -2.69 1.02 -0.63; O -2.55 0.10 1.77; O 2.33 -2.11 -0.04; Si -1.19 -2.84 -0.80; O -0.06 3.33 -0.16; O -0.66 -0.94 3.30; O -1.98 -2.89 0.63"}, "cell 2": {"from_its_crystal_eV": 0.75, "film's_bonds_changed": {"broken": {"Si–O": 1, "O–H": 2}, "made": {"Si–O": 1, "O–H": 1}}, "neighbours_Å": "H 1.64, O 2.04", "guest's_Bader_charge_e": 0.96, "cell's_moment_μB": 0, "atoms_within_3.6_Å_of_the_guest_xyz": "H -0.93 -1.23 0.55; O 1.13 1.51 -0.76; O -0.23 1.09 2.76; O 0.96 -1.13 -2.65; H 1.34 2.73 0.34; Si 1.09 2.05 -2.26; O -2.03 2.38 1.46; O -0.43 2.05 -2.77; O 2.10 -0.01 2.79"}, "cell 3": {"from_its_crystal_eV": 0.79, "film's_bonds_changed": {"broken": {"O–H": 1}}, "neighbours_Å": "H 1.63, O 2.01", "guest's_Bader_charge_e": 0.99, "cell's_moment_μB": 0, "highest_filled_level": {"over_the_film's_valence_edge_eV": 0.67, "share_on_the_guest": 0.1}, "atoms_within_3.6_Å_of_the_guest_xyz": "H 0.91 1.14 -0.74; O -1.25 -1.39 0.75; O -0.84 -1.05 -2.57; O 0.74 -2.69 -1.36; O 2.09 -0.01 2.38; Si -1.43 -1.81 2.25; O 2.85 -1.30 -0.78; O -2.83 1.80 0.12; O -2.29 1.06 -2.25; O -0.88 -0.64 3.26"}}}, "+1": {"mean_from_its_crystal_eV": {"r²SCAN": 1.27, "r²SCAN+rVV10": 1.16, "PBEsol": 1.57}, "mean_from_the_free_atom_eV": {"r²SCAN": 0.2, "r²SCAN+rVV10": -0.17, "PBEsol": 0.38, "HSE06": 0.25, "DD-PBE0": -0.3}, "r²SCAN_lowest_sites": {"cell 1": {"from_its_crystal_eV": 1.27, "charge_correction_in_that_eV": 0.4, "film's_bonds_changed": "none", "neighbours_Å": "O 2.42, O 2.42, O 2.61", "guest's_Bader_charge_e": 0.84, "cell's_moment_μB": 1.0, "guest's_Hirshfeld_moment_μB": 0.7, "highest_filled_level": {"over_the_film's_valence_edge_eV": 1.83, "share_on_the_guest": 0.66}, "lowest_empty_level": {"over_the_film's_valence_edge_eV": 3.2, "share_on_the_guest": 0.62}, "atoms_within_3.6_Å_of_the_guest_xyz": "O 1.87 0.47 1.47; O -0.40 -1.46 1.89; O 1.34 -2.02 -0.97; H -0.04 -0.92 2.63; H 1.56 1.18 2.06; O -2.02 0.91 2.04; O -1.17 -2.68 -1.17; O 0.93 3.14 -0.77; Si 0.31 -3.30 -0.96; H -1.98 1.88 2.18; O -1.02 2.39 -2.41; Si 2.96 -1.92 -0.66"}, "cell 2": {"from_its_crystal_eV": 1.34, "charge_correction_in_that_eV": 0.41, "film's_bonds_changed": "none", "neighbours_Å": "O 2.44, O 2.67", "guest's_Bader_charge_e": 0.88, "cell's_moment_μB": 1.0, "guest's_Hirshfeld_moment_μB": 0.7, "highest_filled_level": {"over_the_film's_valence_edge_eV": 1.95, "share_on_the_guest": 0.65}, "lowest_empty_level": {"over_the_film's_valence_edge_eV": 3.2, "share_on_the_guest": 0.63}, "atoms_within_3.6_Å_of_the_guest_xyz": "O 0.79 -0.46 -2.26; O -2.05 -1.37 -1.02; H -0.02 -0.11 -2.68; O -1.83 1.80 -0.93; O -0.18 -1.20 2.54; O 0.20 -2.89 0.52; O -1.46 2.36 1.50; H -2.61 -1.93 -0.46; O -1.79 0.23 -3.00; Si -0.01 -2.79 2.13"}, "cell 3": {"from_its_crystal_eV": 1.22, "charge_correction_in_that_eV": 0.41, "film's_bonds_changed": "none", "neighbours_Å": "O 2.41, O 2.46, O 2.70", "guest's_Bader_charge_e": 0.86, "cell's_moment_μB": 1.0, "guest's_Hirshfeld_moment_μB": 0.69, "highest_filled_level": {"over_the_film's_valence_edge_eV": 1.82, "share_on_the_guest": 0.66}, "lowest_empty_level": {"over_the_film's_valence_edge_eV": 3.09, "share_on_the_guest": 0.63}, "atoms_within_3.6_Å_of_the_guest_xyz": "O 1.91 -0.79 1.23; O -1.23 -2.10 -0.38; O -1.10 -1.36 2.05; H -0.73 -2.69 -0.96; H 2.00 -1.65 1.70; O 2.90 1.18 -0.05; O 0.13 3.03 -0.85; O -1.80 2.54 0.74; Si -1.65 -2.60 1.13; O -3.13 1.03 -1.07; Si 3.36 -0.10 0.85"}}}, "+2": {"mean_from_its_crystal_eV": {"r²SCAN": 2.02, "r²SCAN+rVV10": 1.82, "PBEsol": 2.29}, "mean_from_the_free_atom_eV": {"r²SCAN": 0.95, "r²SCAN+rVV10": 0.49, "PBEsol": 1.09, "HSE06": 0.76, "DD-PBE0": -0.31}, "r²SCAN_lowest_sites": {"cell 1": {"from_its_crystal_eV": 1.95, "charge_correction_in_that_eV": 1.51, "film's_bonds_changed": "none", "neighbours_Å": "O 2.22, O 2.35, O 2.38, O 2.41, O 2.53, O 2.63, O 2.67", "guest's_Bader_charge_e": 1.49, "cell's_moment_μB": 0, "lowest_empty_level": {"over_the_film's_valence_edge_eV": 3.22, "share_on_the_guest": 0.43}, "atoms_within_3.6_Å_of_the_guest_xyz": "O 0.64 -1.77 -1.17; O 1.38 0.70 1.77; O -2.29 -0.58 -0.30; O -0.38 2.22 0.86; O -1.48 -0.33 2.03; O 2.25 0.69 -1.18; O 1.36 -1.79 1.45; H 1.59 -1.75 -1.38; O 0.09 1.78 -2.18; Si 0.64 2.12 2.15; Si -2.89 -0.61 1.25; Si 1.95 -0.66 2.47; H -1.55 -0.12 2.97; Si 1.72 1.74 -2.35; Si -2.66 -1.53 -1.60; Si -0.15 -2.92 -2.09"}, "cell 2": {"from_its_crystal_eV": 1.97, "charge_correction_in_that_eV": 1.59, "film's_bonds_changed": "none", "neighbours_Å": "O 2.28, O 2.30, O 2.32, O 2.35, O 2.37", "guest's_Bader_charge_e": 1.45, "cell's_moment_μB": 0, "lowest_empty_level": {"over_the_film's_valence_edge_eV": 3.0, "share_on_the_guest": 0.44}, "atoms_within_3.6_Å_of_the_guest_xyz": "O 1.83 -1.22 -0.62; O 0.17 2.00 1.13; O -1.30 -0.95 1.66; O 0.15 1.56 -1.75; O -2.30 -0.23 -0.50; O 0.27 -1.23 -2.51; O 2.24 1.79 -0.42; H 2.66 -1.29 -0.13; H -0.48 1.61 -2.48; Si -2.77 -1.04 0.87; Si 1.86 -1.09 -2.30; Si 1.79 1.75 -1.97; Si 1.68 2.69 0.81; Si -1.27 2.83 1.42; Si -3.00 0.25 -1.93; O 2.34 0.40 -2.68; O -2.32 1.79 2.07"}, "cell 3": {"from_its_crystal_eV": 2.14, "charge_correction_in_that_eV": 1.67, "film's_bonds_changed": "none", "neighbours_Å": "O 2.20, O 2.25, O 2.26, O 2.29", "guest's_Bader_charge_e": 1.45, "cell's_moment_μB": 0, "lowest_empty_level": {"over_the_film's_valence_edge_eV": 2.5, "share_on_the_guest": 0.47}, "atoms_within_3.6_Å_of_the_guest_xyz": "O -0.36 2.06 -0.69; O 1.05 -1.69 -1.06; O -1.30 -0.96 1.58; O 1.90 0.24 1.27; H 1.00 -2.56 -0.63; H 1.98 0.98 1.87; Si -1.67 -2.56 1.11; O -1.87 -2.64 -0.48; Si 0.50 3.27 0.13; O 0.61 2.81 1.68; Si 2.59 -1.32 -1.63; O 2.26 0.03 -2.47; Si -1.36 2.28 -2.05; O -2.61 1.31 -1.74; Si -0.87 -0.77 3.22; Si 3.05 -0.98 1.25"}}}}, "doubts": ["Some of these results are doubtful; see the notes after them."], "notes_on_the_results": {"doubts": ["No lower charge than the stablest was tried."]}, "run_times": ["the guest's starting places, by geometry alone, 3 runs: 15 to 17 s each on 4 vCPUs (AMD EPYC 9755).", "relaxations with a learned potential, and not DFT, 18 runs (118 atoms): 4 to 40 s each on one shared H100.", "relaxations at each charge, in r²SCAN at the searches' cutoff, in our DFT code, 3 runs (118 atoms): 51 to 66 s each on one H100.", "single points in r²SCAN, then r²SCAN+rVV10, then PBEsol, with the search for lower states, in our DFT code, 12 runs (117 to 118 atoms): 43 to 304 s each on 8 vCPUs (AMD EPYC, AMD EPYC 9755, Intel Xeon).", "single points in HSE06, then DD-PBE0, with the search for lower states, in our DFT code, 3 runs (117 atoms): 13 to 15 s each on one H200.", "single points in HSE06, then DD-PBE0, with the search for lower states, in our DFT code, 9 runs (118 atoms): 15 to 55 s each on one H100.", "relaxations of the film with the guest taken out, in r²SCAN at the searches' cutoff, in our DFT code, 3 runs (117 atoms): 262 to 627 s each on 4 vCPUs (AMD EPYC 9755).", "relaxations at each charge, in r²SCAN at the searches' cutoff, in our DFT code (118 atoms): 146 s on 4 vCPUs (AMD EPYC 9755).", "single points in r²SCAN, with the search for lower states, in our DFT code (117 atoms): 237 s on 8 vCPUs (AMD EPYC 9755).", "the free atom in r²SCAN, in our DFT code (1 atoms): 21 s on 8 vCPUs (AMD EPYC).", "the free atom in r²SCAN+rVV10, in our DFT code (1 atoms): 33 s on 8 vCPUs (AMD EPYC).", "the free atom in PBEsol, in our DFT code (1 atoms): 8 s on 8 vCPUs (AMD EPYC).", "the free atom in HSE06, in our DFT code (1 atoms): 29 s on 8 vCPUs (AMD EPYC).", "the free atom in DD-PBE0, in our DFT code (1 atoms): 39 s on 8 vCPUs (AMD EPYC).", "the guest's own crystal, relaxed in r²SCAN, in our DFT code (2 atoms): 21 s on 8 vCPUs (AMD EPYC).", "the guest's own crystal, relaxed in r²SCAN+rVV10, in our DFT code (2 atoms): 26 s on 8 vCPUs (AMD EPYC).", "the guest's own crystal, relaxed in PBEsol, in our DFT code (2 atoms): 16 s on 8 vCPUs (AMD EPYC)."]}